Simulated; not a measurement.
{"formula": "SrWN3", "space_group": "C2/m", "property": "lattice thermal conductivity", "of": {"temperature_K": 600}, "method": {"name": "the phonons' Boltzmann equation with three-phonon, four-phonon and isotope scattering, and wave-like tunnelling between branches, on forces from r²SCAN", "program": "The DFT code, phono3py 4.13 and FourPhonon 1.3, with our own scripts for the force constants", "known_error": "In our test of r²SCAN near 300 K on 44 crystals that are bonded in three dimensions, it lay typically 13% above single crystals' measured values and 50% above polycrystals', and one in ten was off by a factor of 2."}, "notes": ["The crystal is taken as perfectly ordered, and any mixing of its elements on one kind of site, as in a solid solution, would usually lower the conductivity, and greatly if their masses differ widely.", "The conductivity is a mean over directions, for the perfect lattice as it is at 0 K, whether or not that survives to this temperature.", "The force constants were fitted to the forces in 142 randomly displaced supercells, with Born charges found by perturbation theory with r²SCAN.", "The strongest bonds set the cubic forces' share, which says little of a loosely held atom.", "The carriers' medians are weighted by the heat that each mode carries, and that of the free path needn't be the product of the other two. These medians follow whichever modes still carry the heat, so more scattering can raise them.", "Branches are counted from the lowest at each wavevector.", "The phonons' mesh has 910 wavevectors, and a listed mode's share of the heat is that of all its equivalent wavevectors together. The modes nearest Γ also stand for the longer waves that the mesh misses, so their shares, and those of the lowest frequencies, depend on the mesh.", "Tunnelling between branches is in the conductivity, and is left out of the shares of the heat and of the medians.", "Wavevectors q are in the reciprocal axes of the conventional cell.", "The values leave out spin–orbit coupling.", "The remaining notes are on the crystal's structure and ground state.", "The gap in r²SCAN is typically 20 to 30% too narrow, by our tests."], "structure": {"cell": {"a": 12.266, "b": 3.813, "c": 6.681, "beta": 103.6}, "sites": [["Sr", "4i", 0.1171, 0, 0.3356], ["W", "4i", 0.348, 0, 0.1301], ["N", "4i", 0.1796, 0, 0.9758], ["N", "4i", 0.3458, 0, 0.3947], ["N", "4i", 0.5022, 0, 0.1067]], "relaxed_in": "r²SCAN", "starting_structure": "a calculated one from the Alexandria database"}, "values": {"conductivity_W_per_m_K": 3.9, "conductivity_by_axis_W_per_m_K": {"a": 2.7, "b": 5.3, "c": 3.8}, "isotopically_pure_conductivity_W_per_m_K": 4.0, "conductivity_in_100_nm_grains_W_per_m_K": 3.1, "conductivity_by_axis_within_one_100_nm_grain_W_per_m_K": {"a": 2.1, "b": 4.3, "c": 2.9}, "frequency_below_which_heat_is_carried_in_100_nm_grains_cm-1": {"50%": 75, "90%": 330}, "percent_of_heat_by_the_lowest_three_branches_in_100_nm_grains": 65, "lattice_thermal_diffusivity_mm2_per_s": 1.6, "isochoric_heat_capacity_MJ_per_m3_K": 2.48, "heat_carriers": {"median_free_path_nm": 17, "median_speed_km_per_s": 2.5, "median_lifetime_ps": 5.8, "percent_of_heat_capacity_that_carries_half_the_heat": 1.4}, "frequency_below_which_heat_is_carried_cm-1": {"50%": 62, "90%": 182}, "percent_of_heat_by_frequency_cm-1": {"0 to 100": 75, "100 to 200": 16, "200 to 300": 1, "300 to 400": 2, "400 to 500": 1, "500 to 600": 1, "over 600": 4}, "percent_of_heat_by_branch": {"1": 24, "2": 27, "3": 22, "4": 3, "5": 3, "6": 2, "7 to 30": 19}, "modes_that_carry_the_most_heat": [{"branch": 3, "at": "q = (0, 1/13, 0)", "equivalent_wavevectors": 2, "frequency_cm-1": 39, "speed_km_per_s": 5.6, "lifetime_ps": 20, "percent_of_heat": 2.1}, {"branch": 1, "at": "q = (0, 1/13, 0)", "equivalent_wavevectors": 2, "frequency_cm-1": 16, "speed_km_per_s": 2.4, "lifetime_ps": 93, "percent_of_heat": 1.8}, {"branch": 1, "at": "q = (1/5, 0, 0)", "equivalent_wavevectors": 2, "frequency_cm-1": 15, "speed_km_per_s": 2.8, "lifetime_ps": 87, "percent_of_heat": 1.6}, {"branch": 2, "at": "q = (1/5, 1/13, 0)", "equivalent_wavevectors": 4, "frequency_cm-1": 23, "speed_km_per_s": 3.1, "lifetime_ps": 32, "percent_of_heat": 1.6}, {"branch": 2, "at": "q = (1/5, 0, 0)", "equivalent_wavevectors": 2, "frequency_cm-1": 18, "speed_km_per_s": 3.3, "lifetime_ps": 61, "percent_of_heat": 1.6}, {"branch": 3, "at": "q = (1/5, 1/13, 0)", "equivalent_wavevectors": 4, "frequency_cm-1": 49, "speed_km_per_s": 5.6, "lifetime_ps": 9.8, "percent_of_heat": 1.6}, {"branch": 3, "at": "q = (0, 0, 1/7)", "equivalent_wavevectors": 2, "frequency_cm-1": 37, "speed_km_per_s": 4.9, "lifetime_ps": 18, "percent_of_heat": 1.5}, {"branch": 1, "at": "q = (0, 0, 1/7)", "equivalent_wavevectors": 2, "frequency_cm-1": 20, "speed_km_per_s": 2.7, "lifetime_ps": 57, "percent_of_heat": 1.4}], "heat_capacity_weighted_anharmonic_linewidth_percent_of_frequency": 4.0, "cubic_forces_at_classical_thermal_displacements_percent_of_harmonic": 20, "four_phonon_percent_of_heat_carrying_phonons_scattering": 9, "tunnelling_percent_of_conductivity": 8}, "ground_state": {"method": "r²SCAN", "program": "dft", "energy_above_hull_meV_per_atom": 71, "magnetic_order": "none"}, "notes_on_the_results": {"notes": ["The conductivity would be 10% higher without four-phonon scattering, and 1% lower in the relaxation-time approximation.", "Our own correction for the longest sound waves, which phono3py's mesh samples poorly, gives 10% of the conductivity.", "The grains' walls are taken to scatter every phonon. The conductivity in grains includes 0.32 W/(m K) of tunnelling, which was calculated again with the walls' scattering added to the modes' widths. The values by axis within one grain include tunnelling.", "Tunnelling isn't calculated again for the mean values without four-phonon scattering and with one isotope of each element, but is held at 0.32 W/(m K).", "By the fitted force constants, the lowest optical mode at Γ is 87 cm⁻¹, moving the atoms mostly along b, with 74% of its kinetic energy on W and 21% on Sr; and the lowest mode of the waves that double the cell, at q = (0, 0, 1/2), is 58 cm⁻¹, moving the atoms mostly along a, with 71% of its kinetic energy on W, 15% on Sr and 14% on N. A mode can be low because its atoms are heavy, so these shares needn't show which atom is held most loosely.", "A separate calculation of its harmonic spectrum, by frozen waves, found no imaginary mode at its own wavevectors.", "The remaining notes are on the crystal's structure and ground state.", "Another structure of this formula, one from the Materials Project in space group P1, lies 20 meV per atom below the crystal."]}, "run_times": {"this_property": ["Drawing of randomly displaced supercells: 3 s on 4 vCPUs (AMD EPYC).", "r²SCAN single point, 106 runs: from 5 s (50 atoms, 2×2×2 k-mesh) to 34 s (40 atoms, 18 k-points) on 16 vCPUs, summing to 18 min.", "r²SCAN single point, 40 runs: from 18 s (30 atoms, 12 k-points) to 55 s (30 atoms, 20 k-points) on 4 vCPUs (Intel Xeon), summing to 18 min.", "r²SCAN DFPT permittivity and Born charges with their ground state (10 atoms, 108 k-points, further k-points of its own for the field's response): 23 s on 16 vCPUs (Intel Xeon).", "phono3py and FourPhonon, phonon Boltzmann transport with three-phonon scattering and randomly sampled four-phonon processes, after a fit of force constants to given forces (10 atoms, 910 three-phonon q-points): 4.1 min on 16 vCPUs (Intel Xeon).", "Together these used 7.2 vCPU-hours."]}}